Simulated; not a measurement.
{"fragment": "CH3CC", "formula": "C3H3", "covered_by": "N*, 4 in the cell, or 3.9 a nm²", "face": "Ru(0001)", "about": "Part of a network of reactions for the thermal atomic layer deposition of Ru on itself. The slab was cut from the crystal at rev-vdW-DF2's lattice (a = 2.711, c = 4.276 Å), and is 6.4 Å thick, with its lowest 50% of atoms held. In rev-vdW-DF2's tests of this slab with Cl, CO and an adatom, a finer k-mesh than the energies' moved an energy of adsorption by up to 0.01 eV (0.5%), a wider cell (where the site was the same) by 0.01 eV (0.6%), and more held layers by 0.07 eV (3.3%), where the percentages are of those energies' mean size.", "method": "Plane-wave PAW DFT in our DFT code. rev-vdW-DF2 made the structures and vibrations, from starts that learned potentials proposed, and r²SCAN+rVV10, optB88-vdW and RPBE are single points on those structures. optB88-vdW is close kin to rev-vdW-DF2, so their agreement shows little. RPBE has no dispersion, so it binds large fragments too weakly, to the slab and to each other. A star marks what is adsorbed. Energies are electronic, with no zero-point energy unless they say so. PET-MAD ran with D3 dispersion. The slab is Ru64, with its lowest 32 atoms held, in a cell of 1.02 nm² by 22.5 Å, with a dipole correction. Its k-mesh is 2×2 shifted for structures and 3×3 shifted for energies, which are extrapolated from a Gaussian smearing of 0.2 eV. Each energy had a search for lower electronic states. rev-vdW-DF2's also tested for a magnet, and the other methods have spin only where it found one. In a bond or a structure the slab's atoms are marked (s) and the layer's (l), and z is from the slab's highest atom under the layer alone. Atoms count as bonded within 1.22 times the sum of their covalent radii plus 0.1 Å, and hollows of different stacking aren't told apart. Wavenumbers are with the slab held still, so by the reduced mass the stretch of a bond to one of its atoms is too low, by up to about half where that atom is much the lighter. The layer is held still too, so the stretch of a heavy atom's bond to one of its light atoms can be several times too low. The layer's copies are spectators, and whatever the equation names is added to them. Every structure has that same count, which stay whole on the slab but are arranged anew, and its energy is taken against the layer alone, as its own search arranged it, which needn't be the lowest way. What is added can squeeze the spectators into the rest of a small cell, which can cost more than on a wide face at this coverage. Only a metal atom that is added, bare or in a complex, may bond to spectators, and not if one of its ligands is their like. Any other bond to one counts as another species, and so as another step. Whether such a layer would form, or last at a process's temperature, isn't tested here.", "the_layer_alone_in_rev-vdW-DF2": {"copies_by_their_bonds": {"N to 3 Ru": 4}}, "known_errors": ["Against 9 binding energies of H, O and small molecules on Ru, Rh and Ir, derived from measurements, the mean absolute error was 0.33 eV (29% of the mean size) in rev-vdW-DF2, 0.49 (43%) in r²SCAN+rVV10, 0.33 (29%) in optB88-vdW and 0.29 (25%) in RPBE. In rev-vdW-DF2, all of them were too strong. RPBE's error is mostly that of NH₃ and two alkanes, which it binds too weakly or not at all. In rev-vdW-DF2, 7 differences between them of over 0.2 eV (0.61 on average) were 25% off, and 100% had the right sign. So rev-vdW-DF2 missed our pass mark (0.2 eV and 25%, with differences under 50% off and 85% right in sign). Trends between faces are barely tested. No measured case had a halogen, a precursor or a large ligand, or was on Mo or a compound.", "That check is of clean faces. Among spectators only two values were checked, water's binding among O on Ru and CO's barrier to burning among O on Rh (with 0.44 of a layer, against the measured 0.5), and the mean absolute error was 0.18 eV (20% of the mean size) in rev-vdW-DF2, 0.33 (37%) in r²SCAN+rVV10, 0.18 (21%) in optB88-vdW and 0.27 (30%) in RPBE. These are too few for a pass.", "A lower arrangement may exist. A fragment that is no step's reactant has seldom had such a start.", "Of 161 random states and tops on covered faces, a search twice as long from another seed found one lower by over 0.1 eV for 29 (18%), by 1.12 eV at most, and only a higher one for 25. It found one for 1 of the 2 that had none.", "In 14 random cases with no spin in the narrower cells, VASP's r²SCAN+rVV10 gave the saddles' heights over their two ends within 0.008 eV of this program's on average (1.0% of their mean size), and 0.04 eV at worst."], "search": "The learned potential PET-MAD relaxed 56 starts, and then 32 changes to the lowest. Some were set aside, as it bonded to a spectator (2 starts). Another learned potential relaxed the lowest again. DFT relaxed 5 of the proposed structures.", "reaction": "3 CH4(g) → CH3CC* + 4.5 H2(g)", "its_energy_eV": {"covered": {"rev-vdW-DF2": 2.86, "r²SCAN+rVV10": 3.14, "optB88-vdW": 2.95, "RPBE": 3.89, "range": "1.03 eV, 32% of their mean size (0.28 eV without RPBE)", "signs": "agree"}, "clean": {"rev-vdW-DF2": 2.23, "r²SCAN+rVV10": 2.45, "optB88-vdW": 2.34, "RPBE": 3.24}}, "rise_from_the_clean_face_eV": {"rev-vdW-DF2": 0.63, "r²SCAN+rVV10": 0.69, "optB88-vdW": 0.61, "RPBE": 0.65, "range": "0.08 eV, 12% of their mean size (0.08 eV without RPBE)", "signs": "agree"}, "in_rev-vdW-DF2": {"bonded": "C to 3 Ru; C to 2 Ru", "bonded_on_the_clean_face": "C to 3 Ru (×2)", "bonds_to_the_slab_Å": {"C1–Ru(s)": [1.94, 2.18, 2.18], "C2–Ru(s)": [2.19, 2.19]}, "own_bonds_Å": {"C1–C2": 1.35, "C2–C3": 1.49, "C3–H4": 1.1, "C3–H5": 1.1, "C3–H6": 1.1}, "bader_charge_e": -0.49, "bader_charges_e": {"C1": -0.41, "C2": -0.27, "C3": 0.07, "H4": 0.05, "H5": 0.05, "H6": 0.03}, "work_function_eV": {"the_layer_alone": 5.59, "with_it": 5.1}, "wavenumbers_cm-1": "104 134 139 280 337 338 409 554 920 968 1027 1346 1410 1413 1526 2927 2995 3005", "to_the_nearest_spectators_Å": ["C1–N(l) 2.87", "C1–N(l) 2.87", "H6–N(l) 3.77"], "structure_Å": "C1 0.00 0.00 1.37; C2 -1.11 0.64 1.79; C3 -1.77 1.02 3.07; H4 -1.08 1.65 3.66; H5 -2.00 0.11 3.65; H6 -2.70 1.58 2.91; Ru(s) -1.64 -0.60 0.07; Ru(s) -0.30 1.72 0.07; Ru(s) 1.18 -0.68 -0.01; N(l) 1.20 2.59 1.07; N(l) -1.64 -2.33 1.07; N(l) -2.96 4.83 1.03"}, "run_times": ["a search for a fragment's layers with the learned potential PET-MAD (84 atoms): 798 s on 16 vCPUs (AMD EPYC).", "anneals by molecular dynamics, and relaxations with a learned potential, and not DFT (68 atoms): 113 s on one shared H100.", "relaxations with a learned potential, and not DFT, 2 runs (68 to 74 atoms): 1 to 2 s each on one shared H100.", "rev-vdW-DF2 relaxation of a slab in our DFT code, 10 runs (68 to 74 atoms): 31 to 199 s each on 16 vCPUs (AMD EPYC, Intel Xeon).", "rev-vdW-DF2 single point on a slab in our DFT code, with a search for lower electronic states, 3 runs (68 to 74 atoms): 22 to 482 s each on 16 vCPUs (AMD EPYC, Intel Xeon).", "a search for a fragment's poses with the learned potential PET-MAD (70 atoms): 164 s on 16 vCPUs (AMD EPYC).", "a search for a fragment's poses among spectators with the learned potential PET-MAD (74 atoms): 215 s on 16 vCPUs (Intel Xeon).", "r²SCAN+rVV10 single point on a slab in our DFT code, with a search for lower electronic states, 2 runs (68 to 74 atoms): 116 to 226 s each on 16 vCPUs (AMD EPYC).", "optB88-vdW single point on a slab in our DFT code, with a search for lower electronic states, 2 runs (68 to 74 atoms): 35 to 168 s each on 16 vCPUs (AMD EPYC, Intel Xeon).", "RPBE single point on a slab in our DFT code, with a search for lower electronic states, 2 runs (68 to 74 atoms): 26 to 35 s each on 16 vCPUs (AMD EPYC).", "rev-vdW-DF2 force constants of an adsorbate by finite differences in our DFT code (74 atoms): 494 s on 16 vCPUs (AMD EPYC)."]}